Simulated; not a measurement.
{"formula": "Cr2MnSi", "space_group": "Immm", "property": "magnetocrystalline anisotropy and orbital moments", "method": {"name": "r²SCAN with spin–orbit coupling, in the projected form, by second variation, summed by tetrahedra", "program": "dft", "known_error": "On 20 ferromagnetic metals in our tests, given their measured structures and orders, it had the measured easy direction for 16 and the anisotropy constant within a factor of two for 10, but another order can reverse its sign. r²SCAN has no unique form for spins that can tilt. On 60 random magnets with small cells, in the DFT code but with smearing, older PAW data and coarser k-meshes, the spin–orbit part in its multicollinear form, which we trust less, differed from the projected form's by a median of 21%, and had the other sign for 6. In the projected form, second variation came within 10% of self-consistent runs for 56 of the 58 of those that had both."}, "notes": ["In the calculated order, spins are opposed in all of the Cr–Cr pairs at 2.41 Å and in none at 2.91 Å. The real crystal's pattern can be another.", "The anisotropy is for 0 K, and includes the dipolar energy. We haven't tested the orbital moments against measurements.", "The remaining notes are on the crystal's structure and ground state.", "r²SCAN puts the magnetic metals Cr, Fe and Co too low in energy beside many of their compounds, so one that has been made can seem unstable, most of all where that element is among its competing phases.", "r²SCAN can give a metal moments that are too large, or that the real one lacks, and can choose the wrong order."], "values": {"anisotropy_constant_MJ_per_m3": 0.44, "anisotropy_energy_meV_per_magnetic_atom": 0.062, "easy_axis": "c", "hard_axis": "b", "direction_is_clear_of_the_k_point_error": true, "orbital_moments_μB": {"spins along c": {"Cr": -0.003, "Mn": 0.027}, "spins along a": {"Cr": -0.002, "Mn": 0.015}}}, "structure": {"cell": {"a": 2.905, "b": 3.843, "c": 8.078}, "sites": [["Cr", "4i", 0, 0, 0.2465], ["Mn", "2b", 0, 0.5, 0.5], ["Si", "2d", 0.5, 0, 0.5]], "relaxed_in": "r²SCAN", "starting_structure": "a calculated one from the Alexandria database"}, "ground_state": {"method": "r²SCAN", "program": "dft", "energy_above_hull_meV_per_atom": 121, "magnetic_order": "antiferromagnetic"}, "notes_on_the_results": {"notes": ["Spin–orbit coupling is added to the collinear state by second variation. In r²SCAN the spin moments within atomic spheres are Cr ±1.56, Mn ±0.39 μB. The magnetic atoms are taken to be those of Cr.", "The easiest direction is c. Spins along a cost 0.062 meV per magnetic atom more, and along b, the hardest, 0.114. The barrier between the first two is K = 0.44 MJ/m³, to within about 0.03 from the k-points and how they are summed.", "In meV per magnetic atom, the energy along a less that along c is made of +0.048 from spin–orbit coupling in second variation with smearing, +0.008 from removing the smearing and +0.007 from the dipolar fields between the atoms (without a sample's shape). Half the change in each element's spin–orbit energy is Cr −0.001, Mn +0.048, Si +0.001. That splits what two elements cause together equally between them, and would add up to the first part if second order were exact.", "Orbital moments are means over a site's atoms, projected on orthogonalised (Löwdin) atomic orbitals, in second variation, and positive where parallel to the atom's spin.", "The dipolar part is summed over the spin density of the run without spin–orbit coupling. It leaves out each atom's field on itself, taking an atom to be all the points that lie nearest to it.", "In its projected form, r²SCAN sees the spin density only along the direction that is being tested, so a tilt of the spins away from that direction has no exchange field.", "The finest k-mesh has 4,096 points. The directions' energies are summed on it by tetrahedra, which have no smearing but converge more slowly with the k-mesh. The density, the spin and orbital moments and the elements' shares have a Gaussian smearing of 0.1 eV. The PAW data and the cutoff, of 528 eV, are the defaults of the DFT code."]}, "run_times": {"this_property": ["r²SCAN single point (8 atoms, 512 k-points, spin-polarised): 17 s on 4 vCPUs (Intel Xeon).", "NumPy and SciPy, dipolar sum over the spin density: 3 s on 4 vCPUs (Intel Xeon).", "r²SCAN single point with force-theorem magnetic anisotropy, continued from the converged state (8 atoms, 512 k-points, 4,096-point k-mesh for the non-self-consistent bands, spin-polarised): 3.6 min on 4 vCPUs (Intel Xeon).", "Together these used 16 vCPU-minutes."]}}